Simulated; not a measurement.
{"formula": "C17H16HgO2S2", "space_group": "P2_1", "property": "band gap", "method": {"name": "HSE06, without phonons or spin–orbit coupling, but for the values that name the coupling", "program": "dft", "known_error": ""}, "notes": ["HSE06's band edges were sought on its k-mesh, at points where the ground state's bands lie at or near their edges, and where its own levels pointed to a narrower gap. So a place that symmetry doesn't fix is usually taken from those bands, and is only rough.", "The change that spin–orbit coupling makes to the gap is from HSE06 made self-consistent with it.", "Coordinates of k are in the reciprocal axes of the conventional cell."], "structure": {"cell": {"a": 11.492, "b": 5.239, "c": 12.836, "beta": 93.74}, "sites": [["Hg", "2a", 0.0108, 0.0083, 0.1292], ["H", "2a", -0.0139, 0.1784, 0.6742], ["H", "2a", 0.0778, 0.1835, 0.5061], ["H", "2a", 0.1271, 0.2823, 0.2975], ["H", "2a", 0.1749, 0.8568, 0.7687], ["H", "2a", 0.2222, 0.5195, 0.4698], ["H", "2a", 0.2118, 0.9251, 0.4037], ["H", "2a", 0.2629, 0.4275, 0.9353], ["H", "2a", 0.2687, 0.8578, 0.6009], ["H", "2a", 0.275, 0.2544, 0.817], ["H", "2a", 0.3894, 0.7308, 0.1212], ["H", "2a", 0.3966, 0.4309, 0.8736], ["H", "2a", 0.403, 0.3569, 0.5609], ["H", "2a", 0.4597, 0.4112, 0.1738], ["H", "2a", 0.4463, 0.0303, 0.552], ["H", "2a", 0.435, 0.1732, 0.6765], ["H", "2a", 0.4543, 0.5783, 0.7156], ["C", "2a", 0.0477, 0.3285, 0.6585], ["C", "2a", 0.0745, 0.5168, 0.7334], ["C", "2a", 0.1002, 0.3302, 0.5636], ["C", "2a", 0.1544, 0.7072, 0.7119], ["C", "2a", 0.1804, 0.5196, 0.5431], ["C", "2a", 0.2073, 0.7079, 0.6173], ["C", "2a", 0.2181, 0.2323, 0.2934], ["C", "2a", 0.2256, 0.5652, 0.1569], ["C", "2a", 0.2617, 0.9138, 0.0262], ["C", "2a", 0.2651, 0.0346, 0.3533], ["C", "2a", 0.2856, 0.3719, 0.2261], ["C", "2a", 0.2962, 0.7401, 0.1024], ["C", "2a", 0.3209, 0.315, 0.8897], ["C", "2a", 0.383, 0.9723, 0.3486], ["C", "2a", 0.4039, 0.312, 0.2252], ["C", "2a", 0.4534, 0.1172, 0.2865], ["C", "2a", 0.4581, 0.206, 0.5963], ["O", "2a", 0.1166, 0.5628, 0.1485], ["O", "2a", 0.4215, 0.77, 0.4066], ["S", "2a", 0.1232, 0.9984, 0.9773], ["S", "2a", 0.3795, 0.0498, 0.9651]], "relaxed_in": "r²SCAN+rVV10", "starting_structure": "a measured one from the Crystallography Open Database"}, "values": {"band_gap_eV": 2.96, "gap_type": "indirect, but nearly direct", "valence_top_at": "near k = (0.5, 0.17, 0)", "conduction_bottom_at": "Γ", "least_direct_gap_eV": 2.97, "least_direct_gap_at": "Γ", "band_gap_with_spin_orbit_eV": 2.94, "least_direct_gap_with_spin_orbit_eV": 2.96}, "ground_state": {"method": "r²SCAN+rVV10", "program": "dft", "energy_above_hull_meV_per_atom": 212, "band_gap_eV": 2.29, "band_gap_with_spin_orbit_eV": 2.27, "magnetic_order": "none"}, "notes_on_the_results": {"notes": ["The remaining notes are on the crystal's structure and ground state.", "Its volume ends 8% smaller than in the measured structure from which it began. The calculation leaves out thermal and zero-point expansion."]}, "run_times": {"this_property": ["HSE06 single point with band energies (76 atoms, 12 k-points, bands at 5 k-points): 84 s on 32 vCPUs (Intel Xeon).", "HSE06 single point with band energies (76 atoms, 6 k-points, bands at 2 k-points): 74 s on 16 vCPUs (Intel Xeon).", "HSE06+SOC single point with band energies (76 atoms, 6 k-points, bands at 2 k-points): 5.9 min on 32 vCPUs (Intel Xeon).", "Together these used 4.2 vCPU-hours."]}}